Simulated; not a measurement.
{"formula": "CaAl2Se2S2", "space_group": "Cccm", "property": "phonon spectrum", "method": {"name": "harmonic phonons by finite displacements in r²SCAN", "program": "The DFT code for the forces and phonopy 4.13 for the interpolation, with our own scripts for the force constants and sums", "known_error": "In our tests of r²SCAN on insulators without moments, the highest optical frequency at Γ, without any longitudinal shift, was typically 1.3% from the measured one (91 crystals) and the entropy at 298 K 1.2% (62), with nine in ten within about 6 and 4%, but one soft polar mode was 30% too low."}, "notes": ["The force constants are from frozen waves at 6 distinct wavevectors, on a superlattice that is at least 11 Å across.", "The LO–TO splitting is from Born charges and ε∞ found by perturbation theory with r²SCAN.", "The sums over the modes are given whether or not the crystal survives to each temperature, and leave out anharmonicity and thermal expansion.", "An instability between the calculated wavevectors could be missed, as could a weak one to a uniform strain.", "The Debye temperature is that of a Debye spectrum with the same mean frequency, and can lie far from the usual one, which rests on the sound waves.", "The dispersion's lines are in the reciprocal axes of the conventional cell, and run from Γ up to the wave that doubles the primitive cell. A point with * is interpolated, which is least sure for the lowest branches, and can make a real mode imaginary. At ζ = 0 the longitudinal modes have their shift for that direction.", "Wavevectors q are in the reciprocal axes of the conventional cell. After ≡ comes the shortest equivalent one.", "The remaining notes are on the crystal's structure and ground state.", "The gap in r²SCAN is typically 20 to 30% too narrow, by our tests."], "structure": {"cell": {"a": 6.097, "b": 10.327, "c": 10.559}, "sites": [["Ca", "4a", 0, 0, 0.25], ["Al", "8l", 0.0075, 0.2639, 0], ["Se", "8k", 0.25, 0.25, 0.3289], ["S", "8l", 0.227, 0.0849, 0]], "relaxed_in": "r²SCAN", "starting_structure": "a calculated one, made by putting other elements into a structure from the Materials Project or the Crystallography Open Database and relaxing it with the learned potential PET-OMat"}, "values": {"has_imaginary_modes": false, "highest_frequency_cm-1": 498, "optical_frequencies_at_gamma_cm-1": [59, 65, 74, 82, 88, 97, 102, 114, 126, 131, 143, 145, 145, 154, 160, 162, 162, 175, 179, 179, 188, 194, 199, 234, 241, 300, 303, 322, 330, 365, 369, 370, 378, 378, 409, 450, 451, 481, 487], "frequencies_at_zone_boundary_cm-1": {"q = (0, 0, 1/2)": [28, 28, 46, 46, 67, 67, 78, 78, 102, 102, 126, 126, 143, 143, 146, 146, 155, 155, 162, 162, 176, 176, 196, 196, 197, 197, 237, 237, 302, 302, 326, 326, 370, 370, 378, 378, 410, 410, 450, 450, 484, 484], "q = (1, 0, 0) ≡ (0, 1, 0)": [47, 61, 70, 80, 88, 91, 92, 97, 101, 106, 107, 116, 119, 135, 145, 146, 150, 151, 158, 160, 169, 174, 184, 189, 196, 204, 250, 256, 302, 304, 318, 326, 364, 365, 368, 389, 389, 410, 487, 488, 488, 494], "q = (1/2, 1/2, 1/2)": [52, 68, 80, 82, 86, 89, 91, 101, 107, 115, 118, 123, 124, 135, 137, 142, 143, 148, 156, 156, 165, 170, 182, 183, 188, 195, 249, 258, 310, 311, 314, 320, 365, 373, 381, 383, 415, 440, 456, 468, 471, 495], "q = (1/2, 1/2, 0)": [55, 67, 71, 84, 87, 88, 89, 101, 109, 112, 118, 122, 126, 131, 138, 145, 148, 148, 155, 156, 165, 166, 184, 185, 188, 194, 249, 258, 310, 310, 315, 320, 365, 374, 379, 382, 415, 439, 458, 466, 472, 498], "q = (1, 0, 1/2) ≡ (0, 1, 1/2)": [71, 71, 76, 76, 81, 81, 87, 87, 106, 106, 110, 110, 131, 131, 143, 143, 152, 152, 161, 161, 166, 166, 185, 185, 200, 200, 253, 253, 302, 302, 322, 322, 364, 364, 389, 389, 395, 395, 488, 488, 490, 490]}, "dispersion_cm-1": {"(ζ, 0, 0)": {"ζ = 0": [0, 0, 0, 59, 65, 74, 81, 88, 97, 114, 115, 126, 131, 143, 145, 145, 154, 160, 162, 165, 175, 179, 179, 188, 194, 199, 236, 241, 300, 303, 322, 330, 365, 369, 370, 378, 409, 425, 450, 481, 485, 487], "ζ = 1/2*": [62, 63, 75, 76, 77, 82, 102, 102, 108, 111, 116, 119, 130, 132, 138, 144, 148, 150, 154, 156, 159, 176, 179, 180, 190, 192, 253, 254, 307, 312, 317, 320, 368, 369, 380, 381, 426, 427, 459, 461, 484, 494], "ζ = 1": [47, 61, 70, 80, 88, 91, 92, 97, 101, 106, 107, 116, 119, 135, 145, 146, 150, 151, 158, 160, 169, 174, 184, 189, 196, 204, 250, 256, 302, 304, 318, 326, 364, 365, 368, 389, 389, 410, 487, 488, 488, 494]}, "(0, ζ, 0)": {"ζ = 0": [0, 0, 0, 59, 65, 74, 82, 88, 97, 101, 114, 126, 131, 143, 145, 151, 154, 160, 162, 175, 179, 179, 188, 194, 197, 199, 234, 244, 300, 303, 322, 330, 365, 369, 370, 378, 382, 409, 451, 481, 487, 487], "ζ = 1/2*": [25, 44, 67, 70, 80, 80, 89, 94, 96, 102, 105, 123, 130, 134, 145, 145, 151, 157, 159, 167, 168, 182, 186, 192, 195, 202, 242, 250, 301, 303, 320, 328, 366, 367, 368, 384, 386, 409, 471, 484, 487, 491], "ζ = 1": [47, 61, 70, 80, 88, 91, 92, 97, 101, 106, 107, 116, 119, 135, 145, 146, 150, 151, 158, 160, 169, 174, 184, 189, 196, 204, 250, 256, 302, 304, 318, 326, 364, 365, 368, 389, 389, 410, 487, 488, 488, 494]}, "(0, 0, ζ)": {"ζ = 0": [0, 0, 0, 59, 65, 74, 81, 88, 97, 101, 126, 131, 141, 143, 145, 145, 154, 160, 162, 162, 175, 179, 179, 194, 199, 208, 234, 241, 300, 303, 322, 330, 369, 370, 378, 378, 409, 411, 450, 451, 481, 487], "ζ = 1/4*": [13, 23, 35, 46, 66, 74, 76, 89, 98, 102, 125, 129, 143, 143, 143, 150, 150, 159, 162, 162, 175, 178, 186, 195, 198, 205, 235, 240, 301, 303, 323, 329, 369, 370, 378, 378, 409, 411, 450, 451, 482, 486], "ζ = 1/2": [28, 28, 46, 46, 67, 67, 78, 78, 102, 102, 126, 126, 143, 143, 146, 146, 155, 155, 162, 162, 176, 176, 196, 196, 197, 197, 237, 237, 302, 302, 326, 326, 370, 370, 378, 378, 410, 410, 450, 450, 484, 484]}}, "density_of_states": {"bin_width_cm-1": 25, "percent_of_modes": [0, 2, 6, 10, 11, 10, 11, 10, 1, 2, 2, 0, 9, 1, 5, 5, 3, 1, 4, 6]}, "mean_frequency_cm-1": 221, "mean_frequency_by_element_cm-1": {"Ca": 127, "Al": 323, "Se": 145, "S": 243}, "debye_temperature_of_the_mean_frequency_K": 425, "widest_gap_cm-1": 42, "branch_groups": [{"branches": 26, "range_cm-1": [0, 208], "kinetic_energy_percent": {"Se": 39, "S": 26, "Ca": 23, "Al": 12}}, {"branches": 2, "range_cm-1": [234, 258], "kinetic_energy_percent": {"S": 45, "Se": 44, "Al": 11}}, {"branches": 4, "range_cm-1": [300, 330], "kinetic_energy_percent": {"Al": 51, "S": 35, "Se": 13}}, {"branches": 6, "range_cm-1": [364, 440], "kinetic_energy_percent": {"Al": 65, "S": 27}}, {"branches": 4, "range_cm-1": [450, 498], "kinetic_energy_percent": {"Al": 66, "S": 32}}], "zero_point_energy_meV_per_atom": 41.2, "vibrational_free_energy_meV_per_atom": {"50 K": 41, "100 K": 37, "200 K": 21, "298 K": -5, "600 K": -126, "1000 K": -345}, "vibrational_entropy_J_per_K_mol_atoms": {"50 K": 3.1, "100 K": 9.7, "200 K": 21.2, "298 K": 29.6, "600 K": 46.0, "1000 K": 58.5}, "isochoric_heat_capacity_J_per_K_mol_atoms": {"50 K": 6.2, "100 K": 13.2, "200 K": 19.7, "298 K": 22.2, "600 K": 24.2, "1000 K": 24.7}, "isochoric_specific_heat_at_298_K_J_per_g_K": 0.491, "mean_on_site_force_constant_N_per_m": {"Ca": 43, "Al": 194, "Se": 131, "S": 140}, "rms_displacement_along_one_axis_at_298_K_Å": {"Ca": 0.132, "Al": 0.101, "Se": 0.105, "S": 0.106}, "rms_displacement_along_one_axis_at_0_K_Å": {"Ca": 0.061, "Al": 0.053, "Se": 0.045, "S": 0.054}, "rms_displacement_by_axis_at_298_K_Å": {"Ca": {"a": 0.143, "b": 0.116, "c": 0.134}, "Al": {"a": 0.081, "b": 0.11, "c": 0.111}, "Se": {"a": 0.092, "b": 0.123, "c": 0.096}, "S": {"a": 0.095, "b": 0.097, "c": 0.124}}}, "ground_state": {"method": "r²SCAN", "program": "dft", "energy_above_hull_meV_per_atom": 15, "magnetic_order": "none"}, "notes_on_the_results": {"notes": ["The optical frequencies at Γ are without the shift of the longitudinal modes, which takes none above the highest.", "The zone's boundary is listed only where a wave doubles the cell. The softest mode there has 52% of its kinetic energy on Se, 19% on S, 15% on Al and 14% on Ca, and moves the atoms mostly along b."]}, "run_times": {"this_property": ["r²SCAN single point, 15 runs (14 atoms, 32 k-points): 11 to 22 s each on 4 vCPUs (AMD EPYC), summing to 5.0 min.", "r²SCAN single point, 44 runs (28 atoms, 16 k-points): 9 to 25 s each on 16 vCPUs, summing to 9.9 min.", "r²SCAN DFPT permittivity and Born charges with their ground state (14 atoms, 32 k-points, further k-points of its own for the field's response): 16 s on 16 vCPUs (AMD EPYC).", "phonopy, phonon spectrum and thermal properties from given force constants (14 atoms): 3 s on 4 vCPUs (AMD EPYC).", "phonopy, phonon density of states from given force constants (14 atoms): 2 s on 4 vCPUs (AMD EPYC).", "phonopy, phonon dispersion from given force constants (14 atoms): 1 s on 4 vCPUs (AMD EPYC).", "Together these used 3.1 vCPU-hours."]}}